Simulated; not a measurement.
{"material": "amorphous Zr₅₄Al₄₆ oxide", "family": "optical oxide films and glasses", "design": {"base": "Al", "second": "Zr", "second_percent": 54, "third": null, "third_percent": 0, "fourth": null, "fourth_percent": 0}, "nominal_atomic_percent": {"Al": 16.61, "O": 63.9, "Zr": 19.49}, "method": "The learned potential PET-MAD-S 1.6 cooled 6 melts of about 97 atoms (starting temperature 3400 to 3700 K) at 74 to 81 K/ps, with its pressure corrected to DFT's, to 45% of their starting temperature, and then to 300 K in a few ps. r²SCAN+rVV10 then relaxed each glass's atoms and volume at 0 K. Springs kept the hot anions from pairing. So fast a quench leaves more disorder than a real glass has, and the composition may really crystallise or unmix. VASP then calculated the cells in r²SCAN+rVV10 at one k-point, without spin. A cell counts as relaxed if no force is over 0.15 eV/Å. A learned potential proposes how the ions follow a strain or a field, and directions in which it slides are pinned. That can leave one cell's modulus a fifth too high. The moduli are Voigt's averages, an upper bound. Neighbours are counted within 1.32 times the cation's usual distance to its three nearest anions, and their means are over the cations. The mean bond length averages each kind of bond's median. The formation energy is from the elements' crystals and molecules, whose runs had their own cutoff and k-meshes, with no correction. The electrons' responses are plain r²SCAN's. The spectrum is of independent electrons on a finer mesh, with the empty bands raised by HSE06's shift. Tauc's line is fitted where α is 30,000 to 200,000 per cm, and no gap is given where it ends well below the cells' lowest transitions. The index is at 633 nm, from ε∞ in a finite field, with that spectrum's dispersion.", "check_against_measurements": {"summary": "Against measurements on dense films and bulk glasses of oxides and oxynitrides, this method's mean error, and its root-mean-square error in a change, were: density 1% low and 5% (45 cases); Young's modulus 18% low and 21% (29 cases); index 1% high and 3% (34 cases); dielectric constant κ 3% low and 37% (76 cases); Tauc gap 13% low and 23% (31 cases, and 1 with no value). Over amorphous materials of all sorts, they were 1% high and 2% for 50 bond lengths, and 1% high and 13% for 53 coordination numbers. No formation energy or thermal conductivity was compared.", "properties": {"density": {"bar": "met", "least_change_taken_as_resolved": "12%"}, "Young's modulus": {"bar": "missed, with an error in a change of 21% (23% among films), against a bar of 11% and 64% for predicting no change", "least_change_taken_as_resolved": "26%"}, "refractive index": {"bar": "missed, with an error in a change of 4.1% among films, against a bar of 3.5% and 19% for predicting no change", "least_change_taken_as_resolved": "7%"}, "dielectric constant κ": {"bar": "missed, with an error in a change of 37% (45% among films), against a bar of 15% and 90% for predicting no change", "least_change_taken_as_resolved": "57%"}, "Tauc gap": {"bar": "missed, with an error in a change of 23%, against a bar of 9% and 39% for predicting no change", "least_change_taken_as_resolved": "26%"}, "mean bond length": {"bar": "missed, with an error in a change of 2.7% among films, against a bar of 2% and 22% for predicting no change", "least_change_taken_as_resolved": "4%"}, "mean coordination number": {"bar": "missed, with an error in a change of 13% (15% among films), against a bar of 10% and 69% for predicting no change", "least_change_taken_as_resolved": "17%"}}}, "known_limit": "In the comparison with measurements, five of nine films with much La or Zr had a calculated κ of 1.6 to 1.8 times the measured one, though two of LaLuO₃ had a third too little. So a rise in κ that comes from adding either may not be real.", "density_g_per_cm3": {"mean": 4.572, "standard_error": 0.033, "cells": 6}, "youngs_modulus_gpa": {"mean": 142.822, "standard_error": 6.11, "cells": 6}, "refractive_index": {"mean": 1.987, "standard_error": 0.006, "cells": 4}, "static_dielectric_constant": {"mean": 16.626, "standard_error": 0.375, "cells": 4}, "tauc_gap_ev": {"mean": 5.335, "standard_error": 0.049, "cells": 4}, "mean_coordination": {"mean": 5.648, "standard_error": 0.047, "cells": 6}, "mean_bond_length_angstrom": {"mean": 2.011, "standard_error": 0.005, "cells": 6}, "formation_energy_ev_per_atom": {"mean": -3.468, "standard_error": 0.005, "cells": 6}, "reuss_lower_bound_on_youngs_modulus_gpa": 130.484, "neighbours": {"Al": {"O": {"number": 4.719, "median_distance_angstrom": 1.819}}, "O": {"Al": {"number": 1.218, "median_distance_angstrom": 1.819}, "Zr": {"number": 1.97, "median_distance_angstrom": 2.129}}, "Zr": {"O": {"number": 6.43, "median_distance_angstrom": 2.129}}}, "spectrum": {"note": "Near and below the gap it includes the defect states that so fast a quench leaves.", "photon_energy_ev": [4.3, 4.8, 5.3, 5.8, 6.3, 6.8, 7.3, 7.8, 8.3], "epsilon_2": [0.0, 0.0, 0.027, 0.296, 1.096, 2.374, 3.513, 4.049, 4.261]}, "notes_on_the_results": {"remarks": ["HSE06's highest filled and lowest empty levels at Γ, which may be a defect's, lie 5.07, 5.44, 5.05, 4.91 eV apart in the cells. It puts the six levels on each side of the gap 1.18 eV further apart, on average, than r²SCAN does.", "Tauc's line is fitted to the cells' mean r²SCAN spectrum of independent electrons, raised by that much, where α is 30,000 to 200,000 cm⁻¹. α first reaches 10,000 cm⁻¹ at 5.55 eV and 100,000 cm⁻¹ at 6.20 eV.", "The cells' own indices are 1.993, 2.000, 1.976, 1.978, and those cells' mean density is 4.606 g/cm³."]}, "run_times": ["melt and quench on the learned potential PET-MAD-S 1.6 (with VASP's single points, to correct its pressure), 6 runs (97 atoms): 4,286 to 7,092 s each on 4 vCPUs (AMD EPYC, Intel Xeon).", "r²SCAN+rVV10 relaxation in VASP, 6 runs (97 atoms): 200 to 1,588 s each on 16 vCPUs (AMD EPYC, Intel Xeon).", "r²SCAN response to a field in VASP, 4 runs (97 atoms): 1,080 to 1,929 s each on 16 vCPUs (AMD EPYC).", "r²SCAN+rVV10 force constants in VASP, 4 runs (97 atoms): 284 to 438 s each on 16 vCPUs (AMD EPYC, Intel Xeon).", "r²SCAN+rVV10 elastic constants in VASP, 6 runs (97 atoms): 535 to 1,001 s each on 16 vCPUs (AMD EPYC, Intel Xeon).", "HSE06 levels in VASP, 4 runs (97 atoms): 205 to 283 s each on 16 vCPUs (AMD EPYC).", "r²SCAN optical spectrum in VASP, 4 runs (97 atoms): 472 to 980 s each on 16 vCPUs (AMD EPYC, Intel Xeon)."]}